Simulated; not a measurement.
{"fragment": "H", "formula": "H", "covered_by": "CO*, 8 in the cell, or 8.5 a nm²", "face": "NiAl(110)", "about": "Part of a network of reactions for the thermal atomic layer deposition of NiAl on itself. The slab was cut from the crystal at rev-vdW-DF2's lattice (a = 2.881 Å), and is 6.2 Å thick, with its lowest 50% of atoms held and Al and Ni outermost. In rev-vdW-DF2 it had the lowest surface energy of 8 endings of 5 low-index faces that aren't polar, each in its smallest cell, at chemical potentials midway between those of the film's equilibria with its two neighbouring solids. In rev-vdW-DF2's tests of this slab with Cl, CO and an adatom, a finer k-mesh than the energies' moved an energy of adsorption by up to 0.02 eV (1.2%), a wider cell (where the site was the same) by 0.01 eV (1.1%), and more held layers by 0.04 eV (2.9%), where the percentages are of those energies' mean size.", "method": "Plane-wave PAW DFT in our DFT code. rev-vdW-DF2 made the structures and vibrations, from starts that learned potentials proposed, and r²SCAN+rVV10, optB88-vdW and RPBE are single points on those structures. optB88-vdW is close kin to rev-vdW-DF2, so their agreement shows little. RPBE has no dispersion, so it binds large fragments too weakly, to the slab and to each other. A star marks what is adsorbed. Energies are electronic, with no zero-point energy unless they say so. PET-MAD ran with D3 dispersion. The slab is Al32Ni32, with its lowest 32 atoms held, in a cell of 0.94 nm² by 22.5 Å, with a dipole correction. Its k-mesh is 2×2 shifted for structures and 3×3 for energies, which are extrapolated from a Gaussian smearing of 0.2 eV. Each energy had a search for lower electronic states. rev-vdW-DF2's also tested for a magnet, and the other methods have spin only where it found one. In a bond or a structure the slab's atoms are marked (s) and the layer's (l), and z is from the slab's highest atom under the layer alone. Atoms count as bonded within 1.22 times the sum of their covalent radii plus 0.1 Å, and hollows of different stacking aren't told apart. Wavenumbers are with the slab held still, so by the reduced mass the stretch of a bond to one of its atoms is too low, by up to about half where that atom is much the lighter. The layer is held still too, so the stretch of a heavy atom's bond to one of its light atoms can be several times too low. The layer's copies are spectators, and whatever the equation names is added to them. Every structure has that same count, which stay whole on the slab but are arranged anew, and its energy is taken against the layer alone, as its own search arranged it, which needn't be the lowest way. What is added can squeeze the spectators into the rest of a small cell, which can cost more than on a wide face at this coverage. Only a metal atom that is added, bare or in a complex, may bond to spectators, and not if one of its ligands is their like. Any other bond to one counts as another species, and so as another step. Whether such a layer would form, or last at a process's temperature, isn't tested here.", "the_layer_alone_in_rev-vdW-DF2": {"copies_by_their_bonds": {"C to 1 Ni": 8}}, "known_errors": ["Against 9 binding energies of H, O and small molecules on Ru, Rh and Ir, derived from measurements, the mean absolute error was 0.33 eV (29% of the mean size) in rev-vdW-DF2, 0.49 (43%) in r²SCAN+rVV10, 0.33 (29%) in optB88-vdW and 0.29 (25%) in RPBE. In rev-vdW-DF2, all of them were too strong. RPBE's error is mostly that of NH₃ and two alkanes, which it binds too weakly or not at all. In rev-vdW-DF2, 7 differences between them of over 0.2 eV (0.61 on average) were 25% off, and 100% had the right sign. So rev-vdW-DF2 missed our pass mark (0.2 eV and 25%, with differences under 50% off and 85% right in sign). Trends between faces are barely tested. No measured case had a halogen, a precursor or a large ligand, or was on Mo or a compound.", "That check is of clean faces. Among spectators only two values were checked, water's binding among O on Ru and CO's barrier to burning among O on Rh (with 0.44 of a layer, against the measured 0.5), and the mean absolute error was 0.18 eV (20% of the mean size) in rev-vdW-DF2, 0.33 (37%) in r²SCAN+rVV10, 0.18 (21%) in optB88-vdW and 0.27 (30%) in RPBE. These are too few for a pass.", "A lower arrangement may exist. A fragment that is no step's reactant has seldom had such a start.", "Of 161 random states and tops on covered faces, a search twice as long from another seed found one lower by over 0.1 eV for 29 (18%), by 1.12 eV at most, and only a higher one for 25. It found one for 1 of the 2 that had none.", "In 14 random cases with no spin in the narrower cells, VASP's r²SCAN+rVV10 gave the saddles' heights over their two ends within 0.008 eV of this program's on average (1.0% of their mean size), and 0.04 eV at worst."], "search": "The learned potential PET-MAD relaxed 72 starts, and then 32 changes to the lowest. Some were set aside, as it bonded to a spectator (16 starts). Another learned potential relaxed the lowest again. DFT relaxed 6 of the proposed structures.", "reaction": "0.5 H2(g) → H*", "its_energy_eV": {"covered": {"rev-vdW-DF2": 0.19, "r²SCAN+rVV10": 0.13, "optB88-vdW": 0.19, "RPBE": 0.3, "range": "0.17 eV, 84% of their mean size (0.06 eV without RPBE)", "signs": "agree"}, "clean": {"rev-vdW-DF2": -0.31, "r²SCAN+rVV10": -0.45, "optB88-vdW": -0.25, "RPBE": -0.18}}, "rise_from_the_clean_face_eV": {"rev-vdW-DF2": 0.5, "r²SCAN+rVV10": 0.58, "optB88-vdW": 0.44, "RPBE": 0.47, "range": "0.14 eV, 28% of their mean size (0.14 eV without RPBE)", "signs": "agree"}, "in_rev-vdW-DF2": {"bonded": "H to 2 Al and 1 Ni", "bonded_on_the_clean_face": "H to 1 Al and 2 Ni", "bonds_to_the_slab_Å": {"H1–Ni(s)": [1.62], "H1–Al(s)": [1.93, 1.93]}, "bader_charge_e": -0.65, "work_function_eV": {"the_layer_alone": 5.56, "with_it": 5.53}, "wavenumbers_cm-1": "641 907 1304", "to_the_nearest_spectators_Å": ["H1–C(l) 2.47", "H1–C(l) 3.12", "H1–C(l) 3.13"], "structure_Å": "H1 0.00 0.00 1.00; Al(s) -1.35 -0.73 -0.17; Al(s) 0.23 1.52 -0.17; Ni(s) 1.22 -0.86 0.36; C(l) 1.86 -1.31 1.94; C(l) -2.49 1.76 1.68; C(l) -0.67 -2.96 1.76"}, "run_times": ["a search for a fragment's layers with the learned potential PET-MAD (104 atoms): 2,151 s on 16 vCPUs (AMD EPYC).", "anneals by molecular dynamics, and relaxations with a learned potential, and not DFT (80 atoms): 96 s on one shared H100.", "relaxations with a learned potential, and not DFT, 2 runs (80 to 81 atoms): 1 s each on one shared H100.", "rev-vdW-DF2 relaxation of a slab in our DFT code, 11 runs (80 to 81 atoms): 79 to 441 s each on 16 vCPUs (AMD EPYC, Intel Xeon).", "rev-vdW-DF2 single point on a slab in our DFT code, with a search for lower electronic states, 3 runs (80 to 81 atoms): 16 to 182 s each on 16 vCPUs (AMD EPYC).", "a search for a fragment's poses with the learned potential PET-MAD (65 atoms): 31 s on 16 vCPUs (AMD EPYC).", "a search for a fragment's poses among spectators with the learned potential PET-MAD (81 atoms): 316 s on 16 vCPUs (AMD EPYC).", "r²SCAN+rVV10 single point on a slab in our DFT code, with a search for lower electronic states, 2 runs (80 to 81 atoms): 77 to 167 s each on 16 vCPUs (AMD EPYC).", "optB88-vdW single point on a slab in our DFT code, with a search for lower electronic states, 2 runs (80 to 81 atoms): 29 to 43 s each on 16 vCPUs (AMD EPYC).", "RPBE single point on a slab in our DFT code, with a search for lower electronic states, 2 runs (80 to 81 atoms): 20 to 30 s each on 16 vCPUs (AMD EPYC).", "rev-vdW-DF2 force constants of an adsorbate by finite differences in our DFT code (81 atoms): 157 s on 16 vCPUs (Intel Xeon)."]}